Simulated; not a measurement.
{"formula": "RbSmMo2O8", "space_group": "Pbcn", "property": "orbital make-up of the electronic states", "method": {"name": "r²SCAN, with Löwdin's projections of the states", "program": "our DFT code", "known_error": "In our tests on 61 crystals, our DFT code and VASP agreed within 0.05 eV on a centre and 1 point on a share nine times in ten, but another choice of orbitals often changes a share by 10 to 60% of itself, and typically moves a centre by 0.1 eV, or by 0.3 for an early metal's d and 0.7 for a metal's p."}, "notes": ["Our DFT code projects the states on free atoms' orbitals, made orthogonal by Löwdin's method, and our own script averages over energy, so counts and shares are approximate.", "A shell's centre is the mean energy of the middle 80% of its filled states, over all its element's atoms, and its marks are the means around their 10% and 90% points. Its count includes its share of the bonds, so a formally empty shell has one too.", "What a shell has below the lowest energy that is counted, as in the 2s bands of N, O and F, is left out, so its count can be short.", "Energies are from the valence-band top, and states are counted down to −12 eV, or −17 for Rb 4p. A shell may have gaps between its marks, so its centre is a mean and needn't be a level. Weight in a distant band can pull a mark far out, and the centre too.", "The shares of the highest filled and the lowest empty state are means over any states that are degenerate with them. Those within 0.3 eV can differ, since a flatter band nearby can outweigh that state.", "The rest of the states lies in shells that aren't named, such as most elements' outer s, or in no orbital, as between the atoms. Most metals' empty p shells aren't projected on, so their neighbours' counts and shares take in part of that weight.", "The d shell of Sm is wide enough to take in part of the neighbours' states, so its weight in the filled states can be too high.", "These states are calculated without spin–orbit coupling, which would split Rb 4p.", "The remaining notes are on the crystal's structure and ground state.", "Sm is calculated as trivalent, with its 4f electrons held in the core, so their moment and levels are left out. Its PAW file is pslibrary's, regenerated with an added f projector that was set by agreement with VASP.", "Sm's empty 4f level may really lie below the conduction band, and narrow the gap.", "The gap in r²SCAN is usually too narrow, unless a real 4f level lies inside it."], "caution": "The crystal's structure or ground state is in some doubt; see the notes after the results.", "structure": {"cell": {"a": 5.142, "b": 19.161, "c": 8.147}, "sites": [["Rb", "4c", 0, 0.2282, 0.25], ["Sm", "4c", 0, 0.9945, 0.25], ["Mo", "8d", 0.0208, 0.4011, 0.5134], ["O", "8d", 0.1017, 0.3174, 0.9783], ["O", "8d", 0.2253, 0.4037, 0.3393], ["O", "8d", 0.2473, 0.4641, 0.0019], ["O", "8d", 0.2369, 0.41, 0.6834]], "relaxed_in": "r²SCAN", "starting_structure": "a measured one from the Crystallography Open Database"}, "values": {"filled_shells": {"Rb 4p": {"electrons_per_atom": 6.0, "centre_eV": -8.05, "lower_mark_eV": -8.1, "upper_mark_eV": -8.0}, "Sm 5d": {"electrons_per_atom": 1.1, "centre_eV": -2.8, "lower_mark_eV": -4.3, "upper_mark_eV": -0.9}, "Mo 4d": {"electrons_per_atom": 3.4, "centre_eV": -3.65, "lower_mark_eV": -4.3, "upper_mark_eV": -2.7}, "O 2p": {"electrons_per_atom": 4.8, "centre_eV": -1.92, "lower_mark_eV": -4.0, "upper_mark_eV": -0.4}}, "shares_within_0.3_eV_of_the_valence_band_top_percent": {"O 2p": 97, "Sm 5d": 1, "Mo 4d": 1, "the rest": 2}, "shares_within_0.3_eV_of_the_conduction_band_bottom_percent": {"Mo 4d": 57, "O 2p": 31, "Sm 5d": 7, "the rest": 6}, "shares_of_the_highest_filled_state_percent": {"O 2p": 98, "the rest": 2}, "shares_of_the_lowest_empty_state_percent": {"Mo 4d": 56, "O 2p": 25, "Sm 5d": 14, "the rest": 5}}, "ground_state": {"method": "r²SCAN", "program": "our DFT code", "energy_above_hull_meV_per_atom": 0, "magnetic_order_without_4f_moments": "none"}, "notes_on_the_results": {"notes": ["The highest energy at which Rb 4p holds most of the states is −7.96 eV, and the next band begins 3.20 eV above that.", "The remaining notes are on the crystal's structure and ground state.", "Learned potentials relaxed some other structures of this formula and put them higher, and DFT didn't calculate them, so one may still be lower."]}, "run_times": {"this_property": ["Our DFT code, r²SCAN single point with density of states (48 atoms, 45 k-points, 231-point k-mesh for the density of states): 2.0 min on 16 vCPUs (AMD EPYC)."]}}